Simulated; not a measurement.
{"formula": "Y3Rh2PdSn3", "space_group": "P-62m", "property": "electron–phonon coupling and superconductivity", "method": {"name": "Harmonic phonons and their coupling to the electrons by linear response in PBEsol, with spin–orbit coupling, and then the isotropic Eliashberg equations, with an assumed μ* of 0.13, the conventional value (arXiv:cond-mat/9604124), which we take at the phonons' root mean square energy", "program": "dft", "known_error": "In our tests on 11 heavy superconductors it gave 0.4 to 3.4 times the measured transition temperatures, and typically 0.8 times."}, "notes": ["The mesh of phonons stands for a supercell 11 Å wide. The electrons' smearing of 0.4 eV, with which the phonons were calculated, can hide a weak charge-density wave. For the sums over the Fermi surface, the phonons and their coupling were interpolated onto a much denser mesh.", "A transition temperature of zero means that none was found down to 0.1 K.", "It's in PBEsol since we don't run r²SCAN's linear response with spin–orbit coupling."], "caution": "Some of these results are doubtful; see the notes after them.", "structure": {"cell": {"a": 7.597, "c": 3.81}, "sites": [["Y", "3f", 0.405, 0, 0], ["Rh", "2d", "1/3", "2/3", 0.5], ["Pd", "1a", 0, 0, 0], ["Sn", "3g", 0.7328, 0, 0.5]], "relaxed_in": "r²SCAN", "starting_structure": "a calculated one from the Open Quantum Materials Database"}, "values": {"electron_phonon_coupling_lambda": 0.3, "lambda_by_the_element_that_moves": {"Y": 0.09, "Rh": 0.07, "Pd": 0.04, "Sn": 0.1}, "three_lowest_branches_share_of_lambda_percent": 30, "most_strongly_coupled_share_of_the_zone_that_gives_half_of_lambda_percent": 42, "superconducting_temperature_K": 0.0, "superconducting_temperature_at_other_mu_star_K": {"0.10": 0, "0.16": 0}, "superconducting_temperature_anisotropic_K": 0.0, "sommerfeld_coefficient_with_phonon_enhancement_mJ_per_K2_per_mol_of_formula_units": 12, "states_of_both_spins_at_fermi_level_per_eV_per_atom": 0.42, "plasma_energy_eV": 3.4, "root_mean_square_fermi_speed_1e6_m_per_s": 0.47, "coupling_weighted_logarithmic_mean_phonon_energy_meV": 12, "coupling_weighted_root_mean_square_phonon_energy_meV": 14, "lambda_times_mean_square_phonon_energy_meV2": 59, "phonon_energy_below_which_half_of_lambda_lies_meV": 13, "highest_phonon_energy_meV": 25}, "ground_state": {"method": "r²SCAN", "program": "dft", "energy_above_hull_meV_per_atom": 22, "magnetic_order": "none"}, "notes_on_the_results": {"notes": ["The values aren't for the structure given, but for the one to which it relaxes again in PBEsol without spin–orbit coupling, where its volume is 2.7% smaller.", "With an eighth of the points on the mesh for the Fermi surface, λ comes out 3% lower. The full mesh's density of states is within 3% of the converged one. The phonons' own mesh wasn't refined. At q = (0, 0, 0.5) and q = (0.5, 0, 0.5) in the reciprocal axes of the cell that is given, where a distortion would double the primitive cell, the phonons are merely interpolated, so an instability there could be missed."]}, "run_times": {"this_property": ["PBEsol single point, 2 runs (9 atoms): 4 s (54 k-points) and 10 s (637 k-points) on 4 vCPUs (AMD EPYC).", "PBEsol relaxation (9 atoms, 250 k-points, 5 steps): 15 s on 4 vCPUs (AMD EPYC).", "PBEsol relaxation (9 atoms, 637 k-points, 5 steps): 15 s on 16 vCPUs (Intel Xeon).", "PBEsol+SOC DFPT electron–phonon coupling with its ground state, Boltzmann resistivity and Eliashberg equations (9 atoms, 324 k-points, 12-point q-mesh, 6,144-point fine k- and q-mesh): 42 min on 60 vCPUs (Intel Xeon).", "Together these used 43 vCPU-hours."]}}